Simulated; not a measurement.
{"formula": "Pt2CdZn", "space_group": "P4/mmm", "property": "Seebeck coefficient against doping and temperature", "of": {"carriers": "holes"}, "method": {"name": "Boltzmann equation at a constant relaxation time, on r²SCAN's bands with spin–orbit coupling", "program": "The DFT code and BoltzTraP2 26.3.1", "known_error": "In our tests on six undoped semimetals at 300 K, it had the wrong sign in four, and missed the measured coefficients by 9 to 177 μV/K. In later tests with the DFT code on ScAs and WSi₂, whose bands overlap by over 1 eV, it had the right signs, and missed their small coefficients by up to 7 μV/K. Our only test on a doped crystal whose bands overlap by over 0.1 eV in r²SCAN was Cu₃SbSe₄, which is really a semiconductor, and there it missed measured coefficients by up to 340 μV/K."}, "notes": ["Each mass is that of one parabolic band with as many holes and the same conductivity or Seebeck coefficient. Those are of the holes alone, and count the undoped crystal's own among them. The Seebeck mass is null where no such band was found.", "The values without an axis are for grains of all orientations side by side.", "While one sign of carrier conducts, the coefficient depends on how the relaxation time changes with energy, and not on its length. The second set of values has scattering in proportion to the density of states, which in doped crystals missed measurements by more, nearly always falling short, and sometimes had the wrong sign. Among undoped semimetals it had the measured sign in CoSi, NbP, NbAs, TaAs and ScAs, but on r²SCAN's bands not in Fe₂VAl.", "Doping only moves the Fermi level in the static crystal's bands, which is crude at 10²¹ per cm³. Phonon drag and polarons are left out, and whether the crystal can be so doped or so heated isn't calculated."], "caution": "Some of these results are doubtful; see the notes after them.", "structure": {"cell": {"a": 2.924, "c": 7.272}, "sites": [["Pt", "2g", 0, 0, 0.2755], ["Cd", "1c", 0.5, 0.5, 0], ["Zn", "1d", 0.5, 0.5, 0.5]], "relaxed_in": "r²SCAN", "starting_structure": "a measured one from the Crystallography Open Database"}, "values": {"net_doping_per_cm3": [1e+18, 1e+19, 1e+20, 1e+21], "seebeck_coefficient_microvolt_per_K": {"300 K": [0, 0, 0, 0], "600 K": [0, 0, 0, 1], "900 K": [0, 0, 0, 0]}, "seebeck_coefficient_with_scattering_by_density_of_states_microvolt_per_K": {"300 K": [-6, -6, -5, -2], "600 K": [-12, -12, -12, -8], "900 K": [-15, -15, -15, -13]}, "seebeck_coefficient_by_axis_microvolt_per_K": {"a": {"300 K": [2, 2, 2, 2], "600 K": [3, 3, 3, 4], "900 K": [4, 4, 4, 5]}, "c": {"300 K": [-2, -2, -2, -2], "600 K": [-4, -4, -4, -4], "900 K": [-6, -6, -6, -6]}}, "conductivity_over_relaxation_time_1e18_per_ohm_m_s": {"300 K": [950, 950, 950, 950], "600 K": [950, 950, 950, 950], "900 K": [950, 950, 950, 950]}, "conductivity_over_relaxation_time_by_axis_1e18_per_ohm_m_s": {"a": {"300 K": [840, 840, 840, 860], "600 K": [850, 850, 850, 860], "900 K": [850, 850, 850, 860]}, "c": {"300 K": [1200, 1200, 1200, 1100], "600 K": [1200, 1200, 1200, 1100], "900 K": [1200, 1200, 1200, 1100]}}, "undoped_seebeck_coefficient_microvolt_per_K": {"300 K": 0, "600 K": 0, "900 K": 0}, "undoped_seebeck_coefficient_with_scattering_by_density_of_states_microvolt_per_K": {"300 K": -6, "600 K": -12, "900 K": -15}, "undoped_seebeck_coefficient_by_axis_microvolt_per_K": {"a": {"300 K": 2, "600 K": 3, "900 K": 4}, "c": {"300 K": -2, "600 K": -4, "900 K": -6}}, "undoped_conductivity_over_relaxation_time_1e18_per_ohm_m_s": {"300 K": 950, "600 K": 950, "900 K": 950}, "undoped_conductivity_over_relaxation_time_by_axis_1e18_per_ohm_m_s": {"a": {"300 K": 840, "600 K": 850, "900 K": 850}, "c": {"300 K": 1200, "600 K": 1200, "900 K": 1200}}, "undoped_carriers_of_each_sign_per_cm3": {"300 K": 9.1e+21, "600 K": 9.1e+21, "900 K": 9.2e+21}, "fermi_level_below_the_valence_band_top_eV": {"300 K": [2.08, 2.09, 2.09, 2.15], "600 K": [2.08, 2.08, 2.09, 2.15], "900 K": [2.08, 2.08, 2.09, 2.15]}, "conductivity_mass_in_electron_masses": {"300 K": [0.52, 0.52, 0.52, 0.54], "600 K": [0.52, 0.52, 0.52, 0.54], "900 K": [0.52, 0.52, 0.52, 0.54]}, "seebeck_mass_in_electron_masses": {"300 K": [null, null, null, null], "600 K": [0.44, 0.44, 0.45, 0.5], "900 K": [0.41, 0.41, 0.41, 0.46]}, "highest_power_factor_over_relaxation_time_1e10_W_per_m_K2_s": {"300 K": 0.026, "600 K": 0.032, "900 K": 0.01}, "doping_at_that_power_factor_per_cm3": {"300 K": 4e+20, "600 K": 1e+21, "900 K": 1e+21}, "seebeck_coefficient_at_that_power_factor_microvolt_per_K": {"300 K": 1, "600 K": 1, "900 K": 0}, "overlap_of_these_bands_eV": 3.43}, "ground_state": {"method": "r²SCAN", "program": "dft", "energy_above_hull_meV_per_atom": 0, "magnetic_order": "none"}, "notes_on_the_results": {"notes": ["The undoped crystal's own electrons and holes change the coefficient by 10 μV/K or more up to 10²¹ per cm³ at 300 K, up to 10²¹ at 600 K and up to 10²¹ at 900 K, and the second set's often at heavier doping and lower temperature too. Those values hang on the overlap, and on giving electrons and holes the same relaxation time.", "The bands have an overlap of 3.43 eV, against an overlap of 3.74 eV without spin–orbit coupling. A narrow gap or an overlap can change much with the method, and these results with it.", "Within 0.3 eV of their top, the valence bands have maxima at a point near k = (0.5, 0.46, 0.47) (2 valleys). Here k is in the reciprocal axes of the conventional cell. Valleys with a barrier of under 15 meV between them count as one.", "BoltzTraP2 interpolated the bands from 861 k-points that symmetry leaves distinct, and misses further points in and around the overlap by about 9 meV.", "If the real crystal has a gap, even HSE06 may leave it too narrow or closed, since the structure was relaxed without one, which can move the bonds that set it.", "The undoped values hang on the overlap, and the coefficient above all on the assumption that electrons and holes have the same relaxation time.", "The highest power factor is sought among the dopings of 10¹⁷ to 10²¹ per cm³ that give the coefficient the carriers' own sign, and leave the Fermi level within 0.5 eV of the overlap. At 600 and 900 K it is still rising at one of those limits. At 300, 600 and 900 K its coefficient is under 100 μV/K in size, so the carriers' own conduction of heat would leave a poor thermoelectric."]}, "run_times": {"this_property": ["r²SCAN+SOC single point with band energies, 4 runs (4 atoms, 784 k-points): from 8 s (bands at 275 k-points) to 14 s (bands at 269 k-points) on 16 vCPUs (AMD EPYC), summing to 46 s.", "BoltzTraP2, band interpolation and Boltzmann transport (4 atoms, 10 bands, 861 irreducible k-points): 53 s on 4 vCPUs (AMD EPYC).", "BoltzTraP2, band interpolation and search for valleys (4 atoms, 10 bands, 861 irreducible k-points): 42 s on 4 vCPUs (AMD EPYC).", "Together these used 19 vCPU-minutes."]}}